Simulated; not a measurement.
{"material": "amorphous SiO₂/largely crystalline HfO₂ with an oxide layer of 75% Ti and 25% W", "family": "dipole layers between amorphous silica and largely crystalline hafnia", "design": {"dopant": "W", "codopant": "Ti", "share": 75}, "added_cations_1e14_per_cm2": {"Ti": 5.44, "W": 1.81}, "method": "Learned potentials made this structure. NEP89 quenched the two films, and PET-MAD relaxed them, and then, with every mass set to 25 u, melted the middle of the stack at 5000 K, held it at 3200 K for 4.5 ps, cooled it to 1400 K in 9 ps and then to 100 K, and relaxed it. r²SCAN at 500 eV (PAW, Γ point, dipole correction) then relaxed it for up to 12 steps, towards 0.12 eV/Å. Atoms tagged 0 stayed where the potentials put them, and those tagged 2 moved as one body. The undoped stacks' and crystalline oxides' values were calculated beforehand in the DFT code, with the same PAW files. A threshold shift is the vacuum step of a blank, which is the same stack with a layer of HfO₂, less this stack's.", "check_against_measurements": "This method missed its check: for six elements, differences between mean shifts were 0.32 V off, where 0.25 was allowed and predicting no change gives 0.44. That supports a large change's direction, and not its size. The other quantities are unchecked. Measured with Ti alone, in other stacks: about +0.25 V for 1 nm of its oxide (Maeng et al., Applied Physics Letters 96, 082905, 2010). No measured shift was compared for W.", "limits": "There is no silicon channel, gate metal or fixed charge, and the layer was put at the interface by hand. The potentials have no explicit long-range electrostatics. PET-MAD's energies favour large dipoles more than r²SCAN's do, so it probably exaggerates differences between layers. The slab's free faces can set its gap. The melt's height is fixed by an assumed volume for each oxide, which the added thickness mostly repeats.", "note": "This is one small glass. Its step scatters from glass to glass by 0.6 to 1.2 V, depending on the layer, so only the mean of many is a prediction. A state's shares are as the DFT code divides it among the atoms, and another division would give other shares.", "zero_of_the_shifts": "The blank only adds HfO₂ to HfO₂, which should shift nothing, yet its vacuum step lies 0.26 ± 0.05 V from that of the stack with no layer, for an unknown cause. So the zero of these shifts is unsure by about that much, and those from the blank were mostly more negative than the measured ones. This layer's mean shift is negative from the blank and positive from the stack with no layer, so the calculation doesn't show which way it moves a threshold.", "threshold_shift_of_all_cells_V": {"mean": -0.244, "standard_error": 0.078, "cells": 125, "mean_from_the_stack_with_no_layer": 0.011}, "r2SCAN": {"vacuum_step_hafnia_less_silica_eV": -1.664, "slab_gap_eV": 2.902, "highest_filled_state_shares": {"O": 0.95, "Si": 0.03, "Hf": 0.0, "W": 0.0, "Ti": 0.03}, "lowest_empty_state_shares": {"O": 0.2, "Si": 0.0, "Hf": 0.01, "W": 0.05, "Ti": 0.74}, "threshold_shift_V": 0.145, "largest_force_left_eV_per_angstrom": 0.102, "dopants": {"Ti": {"effective_coordination_number": 4.8, "oxygen_bond_angstrom": 1.905, "share_of_its_oxygens_on_Si": 0.28, "share_of_its_oxygens_on_Hf": 0.56}, "W": {"effective_coordination_number": 4.12, "oxygen_bond_angstrom": 1.797, "share_of_its_oxygens_on_Si": 0.33, "share_of_its_oxygens_on_Hf": 0.44}}, "Si_O_Si_bridges": 42, "oxygens_on_one_Si": 12, "O_O_bonds": 0}, "structure_from_the_learned_potentials": {"cell_angstrom": [10.5, 10.5, 30.0], "elements": "O Si O Si O O O Si O O Si Si O O Si Si O Si O Si O O O O O O Si O O Si Si O Si O O O O O O O O O Si O Si Si Si Si O O O O O O O O Si Si O O O O Si Si O O Si O O O O Si O O Hf O Hf O O O O O O O Hf Hf O Hf O O O O O O O O O O O Hf O Hf O O O Hf Hf O Hf O Hf O O O O Hf O O O O O Hf Hf Hf O Hf O Hf O O O O O Hf Hf O Hf Hf Hf O Hf O Hf O O O O O W O Ti Ti Ti O O O O Ti O W Ti O O O O O O O Ti O", "tags": "10011010111001110001011000111001110010000001100101111000100010110011111012112111111111122212211122222221211122212221212122211111222121122221112211111111111111111111111111", "positions_angstrom": [[3.622, 1.245, 11.752], [8.084, 5.656, 6.847], [2.458, 1.23, 8.044], [0.809, 3.577, 11.233], [3.928, 6.01, 10.113], [4.621, 7.228, 5.752], [4.176, 3.707, 11.462], [8.967, 0.831, 7.432], [6.834, 3.248, 19.114], [6.05, 7.804, 10.484], [4.598, 5.226, 11.32], [7.81, 8.662, 7.049], [7.625, 8.585, 8.682], [8.422, 6.48, 10.859], [5.375, 6.793, 13.68], [6.584, 9.156, 9.779], [8.011, 5.58, 8.476], [2.859, 3.557, 6.014], [8.404, 7.239, 6.52], [1.422, 7.976, 12.395], [5.014, 1.647, 7.49], [10.335, 7.601, 12.452], [1.584, 4.286, 12.552], [6.356, 9.006, 6.417], [0.539, 3.223, 8.212], [4.599, 8.04, 8.216], [4.832, 2.246, 11.352], [9.992, 4.386, 10.571], [6.194, 5.212, 11.002], [5.016, 5.669, 6.166], [3.93, 6.607, 8.642], [7.226, 10.016, 11.002], [1.25, 7.394, 9.468], [4.317, 6.079, 12.662], [9.648, 1.973, 6.483], [4.716, 5.544, 7.744], [1.501, 0.611, 10.33], [10.43, 6.488, 9.2], [6.643, 5.344, 6.082], [5.637, 10.237, 9.006], [2.336, 6.854, 8.4], [2.965, 3.714, 7.626], [6.07, 1.26, 8.637], [8.276, 1.009, 12.921], [6.886, 6.641, 11.26], [10.417, 3.417, 6.693], [4.815, 8.59, 6.686], [9.383, 7.854, 13.712], [9.85, 0.458, 8.726], [9.773, 10.039, 11.171], [8.36, 9.002, 13.23], [2.006, 3.273, 10.12], [1.842, 7.318, 10.979], [3.967, 4.629, 5.419], [7.546, 1.38, 7.99], [0.984, 8.976, 9.291], [8.434, 10.141, 12.068], [3.644, 0.997, 6.901], [3.87, 9.921, 6.471], [9.304, 4.615, 6.462], [5.958, 2.112, 12.473], [1.226, 3.705, 5.711], [9.202, 5.615, 9.731], [7.157, 2.013, 13.493], [8.76, 9.914, 6.644], [3.258, 1.998, 5.655], [0.225, 10.267, 9.862], [6.744, 6.974, 12.828], [5.659, 2.125, 9.945], [2.044, 7.216, 13.651], [2.212, 9.174, 15.802], [2.073, 2.758, 8.578], [5.874, 0.437, 19.643], [3.263, 9.126, 22.759], [8.734, 2.114, 19.232], [3.234, 3.697, 18.994], [1.511, 8.012, 23.044], [1.507, 5.682, 20.43], [8.156, 8.963, 16.694], [0.118, 1.071, 19.559], [4.86, 3.353, 17.015], [8.557, 3.199, 21.029], [3.413, 8.466, 19.046], [10.47, 3.991, 14.777], [3.331, 9.78, 20.469], [3.229, 4.739, 20.703], [5.086, 8.733, 21.009], [10.262, 0.099, 24.147], [8.51, 4.196, 24.573], [5.009, 4.196, 24.581], [1.695, 9.588, 12.563], [8.513, 1.39, 24.522], [1.514, 9.45, 24.571], [2.192, 5.078, 15.543], [10.297, 3.563, 18.971], [1.57, 3.17, 20.978], [10.261, 9.126, 22.758], [8.51, 9.448, 24.573], [5.011, 6.639, 24.523], [3.263, 5.346, 24.149], [10.258, 1.349, 22.562], [3.263, 0.095, 24.15], [1.508, 6.64, 24.516], [4.968, 3.216, 20.942], [1.507, 1.392, 24.52], [10.075, 9.907, 20.64], [10.241, 4.741, 20.632], [8.118, 1.08, 17.707], [6.762, 0.097, 24.149], [3.264, 3.876, 22.758], [8.51, 2.761, 23.047], [8.501, 8.621, 21.059], [6.757, 3.877, 22.76], [3.263, 1.349, 22.567], [5.012, 9.447, 24.576], [1.599, 2.342, 19.033], [6.756, 6.6, 22.567], [5.264, 1.052, 17.318], [6.759, 9.128, 22.757], [1.489, 9.227, 20.979], [10.261, 6.598, 22.563], [8.51, 8.012, 23.047], [6.76, 5.345, 24.151], [1.623, 7.139, 15.556], [5.624, 5.737, 14.874], [6.694, 10.209, 17.768], [3.192, 1.075, 19.549], [4.271, 5.135, 16.168], [1.514, 4.198, 24.573], [3.262, 6.6, 22.566], [5.015, 1.39, 24.525], [3.516, 7.144, 16.146], [8.513, 6.637, 24.517], [4.943, 2.347, 18.93], [6.804, 4.581, 20.623], [10.262, 3.874, 22.758], [5.011, 8.009, 23.048], [1.513, 2.76, 23.046], [10.262, 5.346, 24.146], [1.655, 1.729, 14.234], [5.109, 7.48, 18.94], [8.467, 5.608, 20.29], [5.01, 2.759, 23.05], [6.76, 1.351, 22.565], [9.95, 9.134, 18.783], [6.831, 8.633, 19.138], [5.056, 5.813, 20.338], [0.286, 7.309, 17.125], [9.907, 8.928, 16.996], [1.993, 1.794, 17.075], [1.969, 3.657, 14.245], [4.111, 8.914, 15.679], [1.886, 0.629, 15.736], [8.213, 4.433, 16.3], [6.504, 1.698, 14.936], [3.82, 0.423, 15.341], [3.79, 3.293, 14.694], [4.853, 1.981, 15.693], [4.912, 8.269, 14.172], [8.823, 4.601, 14.726], [6.893, 9.665, 20.724], [5.297, 8.846, 17.044], [8.293, 0.491, 20.447], [7.888, 3.492, 13.604], [8.808, 6.372, 14.217], [0.432, 2.168, 11.922], [0.138, 10.47, 16.424], [5.118, 5.969, 17.74], [1.849, 0.87, 12.067], [10.27, 8.299, 14.974]]}, "structure_after_r2SCAN": {"cell_angstrom": [10.5, 10.5, 30.0], "elements": "O Si O Si O O O Si O O Si Si O O Si Si O Si O Si O O O O O O Si O O Si Si O Si O O O O O O O O O Si O Si Si Si Si O O O O O O O O Si Si O O O O Si Si O O Si O O O O Si O O Hf O Hf O O O O O O O Hf Hf O Hf O O O O O O O O O O O Hf O Hf O O O Hf Hf O Hf O Hf O O O O Hf O O O O O Hf Hf Hf O Hf O Hf O O O O O Hf Hf O Hf Hf Hf O Hf O Hf O O O O O W O Ti Ti Ti O O O O Ti O W Ti O O O O O O O Ti O", "tags": "10011010111001110001011000111001110010000001100101111000100010110011111012112111111111122212211122222221211122212221212122211111222121122221112211111111111111111111111111", "positions_angstrom": [[3.704, 1.28, 11.756], [8.084, 5.656, 6.847], [2.458, 1.23, 8.044], [0.843, 3.607, 11.244], [3.964, 6.044, 10.123], [4.621, 7.228, 5.752], [4.212, 3.756, 11.47], [8.967, 0.831, 7.432], [7.105, 3.412, 19.123], [6.093, 7.862, 10.549], [4.65, 5.272, 11.327], [7.81, 8.662, 7.049], [7.625, 8.585, 8.682], [8.468, 6.51, 10.859], [5.465, 6.851, 13.688], [6.614, 9.188, 9.791], [8.011, 5.58, 8.476], [2.859, 3.557, 6.014], [8.404, 7.239, 6.52], [1.488, 8.02, 12.374], [5.014, 1.647, 7.49], [10.407, 7.628, 12.464], [1.625, 4.328, 12.557], [6.356, 9.006, 6.417], [0.539, 3.223, 8.212], [4.599, 8.04, 8.216], [4.896, 2.305, 11.361], [10.01, 4.392, 10.585], [6.243, 5.254, 11.0], [5.016, 5.669, 6.166], [3.93, 6.607, 8.642], [7.294, 10.082, 10.97], [1.25, 7.395, 9.466], [4.405, 6.138, 12.671], [9.648, 1.973, 6.483], [4.716, 5.544, 7.744], [1.539, 0.648, 10.29], [10.43, 6.488, 9.2], [6.643, 5.344, 6.082], [5.637, 10.237, 9.006], [2.336, 6.854, 8.4], [2.965, 3.714, 7.626], [6.07, 1.26, 8.637], [8.334, 1.074, 12.899], [6.942, 6.677, 11.278], [10.417, 3.417, 6.693], [4.815, 8.59, 6.686], [9.48, 7.943, 13.727], [9.85, 0.458, 8.726], [9.84, 10.085, 11.186], [8.43, 9.052, 13.212], [2.026, 3.294, 10.118], [1.874, 7.329, 10.964], [3.967, 4.629, 5.419], [7.546, 1.38, 7.99], [0.984, 8.976, 9.291], [8.488, 10.2, 12.055], [3.644, 0.997, 6.901], [3.87, 9.921, 6.471], [9.304, 4.615, 6.462], [6.048, 2.252, 12.472], [1.226, 3.705, 5.711], [9.208, 5.615, 9.733], [7.255, 2.112, 13.48], [8.76, 9.914, 6.644], [3.258, 1.998, 5.655], [0.257, 10.288, 9.852], [6.853, 6.972, 12.858], [5.689, 2.142, 9.944], [2.163, 7.306, 13.633], [2.358, 9.274, 15.823], [2.073, 2.758, 8.578], [6.16, 0.612, 19.628], [3.556, 9.375, 22.757], [8.999, 2.26, 19.238], [3.494, 3.859, 18.968], [1.804, 8.261, 23.042], [1.793, 5.852, 20.404], [8.321, 9.126, 16.643], [0.39, 1.212, 19.539], [5.1, 3.481, 17.004], [8.854, 3.385, 21.018], [3.677, 8.646, 19.061], [10.587, 4.07, 14.835], [3.612, 9.955, 20.478], [3.516, 4.908, 20.679], [5.374, 8.92, 21.001], [10.554, 0.348, 24.145], [8.803, 4.445, 24.571], [5.302, 4.445, 24.579], [1.758, 9.633, 12.51], [8.806, 1.64, 24.52], [1.806, 9.699, 24.569], [2.317, 5.182, 15.548], [10.575, 3.707, 18.955], [1.85, 3.356, 20.971], [10.553, 9.375, 22.756], [8.803, 9.697, 24.571], [5.304, 6.888, 24.522], [3.555, 5.595, 24.147], [10.551, 1.598, 22.561], [3.556, 0.344, 24.148], [1.801, 6.889, 24.514], [5.238, 3.41, 20.936], [1.8, 1.641, 24.518], [10.357, 10.033, 20.576], [10.53, 4.902, 20.601], [8.326, 1.232, 17.729], [7.054, 0.346, 24.148], [3.556, 4.125, 22.756], [8.802, 3.01, 23.045], [8.772, 8.776, 21.036], [7.05, 4.126, 22.758], [3.556, 1.598, 22.565], [5.304, 9.696, 24.575], [1.866, 2.492, 19.03], [7.049, 6.849, 22.566], [5.421, 1.171, 17.335], [7.052, 9.377, 22.755], [1.773, 9.383, 20.972], [10.554, 6.848, 22.561], [8.803, 8.261, 23.045], [7.052, 5.594, 24.149], [1.763, 7.237, 15.535], [5.697, 5.812, 14.901], [6.895, 10.37, 17.725], [3.458, 1.247, 19.571], [4.384, 5.241, 16.228], [1.807, 4.447, 24.571], [3.555, 6.848, 22.564], [5.307, 1.639, 24.524], [3.64, 7.251, 16.166], [8.805, 6.886, 24.515], [5.217, 2.513, 18.918], [7.096, 4.763, 20.611], [10.555, 4.123, 22.756], [5.304, 8.258, 23.046], [1.806, 3.01, 23.044], [10.555, 5.595, 24.144], [1.779, 1.824, 14.245], [5.358, 7.65, 18.917], [8.758, 5.782, 20.272], [5.303, 3.008, 23.048], [7.052, 1.6, 22.564], [10.17, 9.28, 18.727], [7.092, 8.806, 19.096], [5.351, 5.994, 20.343], [0.403, 7.426, 17.066], [10.073, 9.07, 16.934], [2.231, 1.93, 17.064], [2.082, 3.742, 14.257], [4.261, 9.008, 15.687], [2.047, 0.74, 15.741], [8.341, 4.53, 16.355], [6.62, 1.762, 14.927], [3.978, 0.511, 15.341], [3.897, 3.37, 14.729], [4.983, 2.087, 15.703], [5.024, 8.34, 14.166], [8.945, 4.688, 14.78], [7.178, 9.826, 20.69], [5.484, 8.965, 17.034], [8.587, 0.655, 20.481], [8.012, 3.578, 13.646], [8.942, 6.472, 14.307], [0.491, 2.189, 11.932], [0.3, 10.634, 16.398], [5.26, 6.117, 17.759], [1.915, 0.911, 12.025], [10.411, 8.475, 14.927]]}, "run_times": ["melt and quench of 2 cells with the learned potential PET-MAD, 64 runs (170 atoms): 3,708 to 6,446 s each on 4 vCPUs (AMD EPYC).", "r²SCAN relaxation, 128 runs (170 atoms): 111 to 1,023 s each on 16 vCPUs (AMD EPYC, Intel Xeon).", "HSE06 single point, 4 runs (170 atoms): 633 to 946 s each on 16 vCPUs (AMD EPYC, Intel Xeon)."]}